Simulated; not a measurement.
{"formula": "La5Pd2In19", "space_group": "P4/mmm", "property": "relaxed structure and formation energy", "method": {"name": "r²SCAN", "program": "dft", "known_error": "On alloys and other crystals with few anions or none in our tests, it missed measured formation enthalpies by 0.05 eV per atom and volumes by 1.5% on average. Its competing phases and elements may have used any of our builds. Put on one zero, their energies agreed within 0.13 meV per atom in nine of ten, but about one magnetic run in fifty ended in another state."}, "notes": ["A learned potential took the relaxation's first steps, and DFT finished it. No distortion of lower symmetry was looked for, except any that an order of spins or orbitals brings, so the crystal may be unstable against one.", "The hull is built from a list of measured and predicted phases of these elements, in the same method. Most of those were relaxed by a learned potential and then loosely by DFT, which in a few left the potential's cell as it was.", "In our tests the cohesive energies of 22 transition metals missed by 0.4 eV per atom on average, and a compound carries its elements' errors in proportion.", "The states at the Fermi level are averaged over about 0.1 eV.", "A label such as La1 counts that element's sites, in the structure's order.", "The formation energy is relative to double hcp La, fcc Pd (ferromagnetic in r²SCAN, unlike the real metal; the moments lower that metal by about 10 meV per Pd atom) and tetragonal In.", "Our list of phases has no other structure of this formula, so none was compared."], "values": {"formation_energy_eV_per_atom": -0.579, "energy_above_hull_meV_per_atom": 2, "cohesive_energy_eV_per_atom": 3.4, "band_gap_eV": 0.0, "states_at_fermi_level_per_eV_per_atom": 0.42, "unenhanced_sommerfeld_coefficient_mJ_per_K2_per_mol_of_atoms": 0.99, "density_g_per_cm3": 7.65, "volume_Å3_per_atom": 25.77, "magnetic_order": "none", "dimensions_of_bonding": 3, "is_polar": false, "nearest_neighbours_Å": {"Pd–In": 2.81, "In–In": 2.99, "La–In": 3.32}, "neighbours": {"La1, La2 and La3": "12 In at 3.32 to 3.38 Å", "Pd": "8 In (4 at 2.81 and 4 at 2.82 Å) [cube]", "In1, In2 and In5": "8 In at 3.36 to 3.40 Å and 4 La at 3.36 to 3.38 Å [cuboctahedron]", "In3 and In4": "8 In at 3.30 to 3.40 Å and 4 La at 3.37 Å [cuboctahedron]", "In6 and In7": "2 Pd at 2.81 to 2.82 Å, 7 In at 2.99 to 3.37 Å and 2 La at 3.32 to 3.33 Å"}, "shortest_distances_of_other_pairs_Å": {"La–Pd": 3.8}, "lowest_mixture_of_other_formulas": [{"formula": "LaPdIn5", "space_group": "P4/mmm", "share_of_atoms": 0.538, "formation_energy_eV_per_atom": -0.565, "structure_is_from": "Alexandria"}, {"formula": "LaIn3", "space_group": "P6_3/mmc", "share_of_atoms": 0.462, "formation_energy_eV_per_atom": -0.598, "structure_is_by_analogy": true}], "energy_above_that_mixture_meV_per_atom": 2}, "structure": {"cell": {"a": 4.762, "c": 29.55}, "sites": [["La", "1a", 0, 0, 0], ["La", "2g", 0, 0, 0.1614], ["La", "2g", 0, 0, 0.4194], ["Pd", "2g", 0, 0, 0.2909], ["In", "1c", 0.5, 0.5, 0], ["In", "2e", 0, 0.5, 0.5], ["In", "2h", 0.5, 0.5, 0.1624], ["In", "2h", 0.5, 0.5, 0.4182], ["In", "4i", 0, 0.5, 0.0804], ["In", "4i", 0, 0.5, 0.24], ["In", "4i", 0, 0.5, 0.3411]], "relaxed_in": "r²SCAN", "before_relaxation": {"source": "a guess, made by putting other elements into another crystal's structure, and relaxing or resizing it with learned potentials", "space_group": "P4/mmm", "cell": {"a": 4.749, "c": 29.328}, "sites": [["La", "1a", 0, 0, 0], ["La", "2g", 0, 0, 0.161], ["La", "2g", 0, 0, 0.4199], ["Pd", "2g", 0, 0, 0.2902], ["In", "1c", 0.5, 0.5, 0], ["In", "2e", 0, 0.5, 0.5], ["In", "2h", 0.5, 0.5, 0.1624], ["In", "2h", 0.5, 0.5, 0.4183], ["In", "4i", 0, 0.5, 0.0803], ["In", "4i", 0, 0.5, 0.2389], ["In", "4i", 0, 0.5, 0.3415]]}}, "notes_on_the_results": {"notes": ["The relaxed crystal is itself among the listed phases, one built by analogy with a form of Ce₅Pd₂In₁₉.", "No lower state came from starting with parallel or opposed spins."]}, "run_times": {"relaxation_and_ground_state": ["The learned potential PET-MAD, first guess at the structure, which DFT may not use (26 atoms): 11 s on 4 vCPUs (Intel Xeon).", "r²SCAN single point, 2 runs (26 atoms): 32 s (64 k-points, light settings) and 39 s (25 k-points, spin-polarised) on 4 vCPUs (Intel Xeon).", "r²SCAN single point, 11 runs: from 11 s (26 atoms, 128 k-points) to 59 s (52 atoms, 49 k-points, spin-polarised, light settings) on 16 vCPUs, summing to 5.0 min.", "r²SCAN relaxation (26 atoms, 64 k-points, 4 steps): 27 s on 16 vCPUs (Intel Xeon).", "r²SCAN single point with band energies (26 atoms, 64 k-points, bands at 62 k-points): 41 s on 16 vCPUs (Intel Xeon).", "Together these used 1.7 vCPU-hours."]}}